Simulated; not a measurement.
{"formula": "PuS2O9", "space_group": "P-1", "property": "relaxed structure and formation energy", "method": {"name": "r²SCAN+U (U = 1 eV on Pu)", "program": "dft", "known_error": "On 18 oxides and halides of Np and Pu in our tests, each left out of the fit of its elements' energies, it missed measured formation enthalpies by 0.04 eV per atom on average, but, partly against estimated enthalpies, it put some halides 0.05 to 0.27 too low."}, "notes": ["A learned potential took the relaxation's first steps, and DFT finished it. No distortion of lower symmetry was looked for, except any that an order of spins or orbitals brings, so the crystal may be unstable against one.", "The values with spin–orbit coupling rest on a further run, with no atom moved and the spins started along c. All the others leave it out.", "The hull is built from a list of measured and predicted phases of these elements, in the same method. Most of those were relaxed by a learned potential and then loosely by DFT, which in a few left the potential's cell as it was.", "The energies of the metals with a U, and of O₂, F₂ and Cl₂, each have a shift that is fitted to measured formation enthalpies.", "The density takes Pu's mass number as 244.", "A label such as S1 counts that element's sites, in the structure's order.", "The formation energy is relative to Pu's fitted energy, orthorhombic S₈ and O₂'s fitted energy.", "Our list of phases has no other structure of this formula, so none was compared.", "The moments on plutonium are the spins alone, without the orbital moment, which opposes the spin and is usually as large or larger. The real moments on plutonium, and their order, may be quite different, or they may vanish.", "Plutonium has no stable isotope, so this crystal is radioactive.", "The formation energy isn't corrected for spin–orbit coupling.", "In our tests on NpO₂ and PuO₂, the gap in r²SCAN+U was 0.9 to 1.4 eV too narrow (against the measured gaps in McCleskey et al., J. Appl. Phys. 113, 013515, 2013).", "r²SCAN+U can choose the wrong magnetic order, or give one to a crystal that really has none."], "caution": "Some of these results are doubtful; see the notes after them.", "structure": {"cell": {"a": 6.501, "b": 6.849, "c": 8.002, "alpha": 87.39, "beta": 78.84, "gamma": 75.48}, "sites": [["Pu", "2i", 0.2041, 0.2003, 0.253], ["S", "2i", 0.0194, 0.7488, 0.1496], ["S", "2i", 0.3953, 0.2586, 0.6455], ["O", "2i", 0.0314, 0.7942, 0.6041], ["O", "2i", 0.0184, 0.2902, 0.0167], ["O", "2i", 0.0977, 0.5665, 0.2415], ["O", "2i", 0.147, 0.8949, 0.144], ["O", "2i", 0.2086, 0.136, 0.739], ["O", "2i", 0.3328, 0.3222, 0.4825], ["O", "2i", 0.3865, 0.4166, 0.7576], ["O", "2i", 0.4128, 0.9084, 0.3759], ["O", "2i", 0.4398, 0.1943, 0.1105]], "relaxed_in": "r²SCAN+U (U = 1 eV on Pu)", "before_relaxation": {"source": "a guess, made by putting other elements into another crystal's structure, and relaxing or resizing it with learned potentials", "space_group": "P-1", "cell": {"a": 6.63, "b": 6.959, "c": 8.154, "alpha": 87.57, "beta": 79.18, "gamma": 75.1}, "sites": [["Pu", "2i", 0.2074, 0.1936, 0.2484], ["S", "2i", 0.0205, 0.7468, 0.1502], ["S", "2i", 0.3868, 0.2557, 0.6409], ["O", "2i", 0.0241, 0.7978, 0.6078], ["O", "2i", 0.0263, 0.278, 0.0127], ["O", "2i", 0.1029, 0.5606, 0.2287], ["O", "2i", 0.1445, 0.8895, 0.1505], ["O", "2i", 0.1999, 0.143, 0.7334], ["O", "2i", 0.3327, 0.3041, 0.4765], ["O", "2i", 0.3737, 0.4205, 0.7417], ["O", "2i", 0.4257, 0.9083, 0.3672], ["O", "2i", 0.4384, 0.1901, 0.1056]]}}, "values": {"formation_energy_eV_per_atom": -1.876, "energy_above_hull_meV_per_atom": 0, "band_gap_eV": 2.07, "gap_is_direct": true, "least_direct_gap_eV": 2.07, "density_g_per_cm3": 4.44, "volume_Å3_per_atom": 14.1, "magnetic_order": "antiferromagnetic", "kind_of_order_is_decided_in_this_method": false, "net_moment_μB_per_formula_unit": 0.0, "band_gap_with_spin_orbit_eV": 2.05, "dimensions_of_bonding": 3, "is_polar": false, "nearest_neighbours_Å": {"S–O": 1.42, "Pu–O": 1.72}, "neighbours": {"Pu": "7 O (2 at 1.72 and 5 at 2.40 to 2.44 Å, the nearest two 180° apart) [distorted PuO₇ pentagonal bipyramid]", "S1": "4 O (3 at 1.45 and 1 at 1.61 Å)", "S2": "4 O (3 at 1.42 to 1.46 and 1 at 1.69 Å)", "O1 and O9": "1 Pu at 1.72 Å", "O2, O3, O4, O6 and O8": "1 S at 1.45 to 1.46 Å and 1 Pu at 2.40 to 2.44 Å", "O5": "2 S at 1.61 and 1.69 Å (122° apart)", "O7": "1 S at 1.42 Å"}, "lowest_mixture_of_other_formulas": [{"formula": "Pu(SO4)2", "space_group": "R3", "share_of_atoms": 0.917, "formation_energy_eV_per_atom": -2.033, "structure_is_by_analogy": true}, {"formula": "O2", "share_of_atoms": 0.083}], "energy_above_that_mixture_meV_per_atom": -12}, "notes_on_the_results": {"notes": ["The lowest orders that were compared lie within 1 meV per magnetic atom of each other, so in this method the crystal would order only below about 10 K, if at all, unless other pairs of spins couple more strongly.", "Through its 7 O, Pu shares corners with 5 S. Through its 4 O, S1 shares corners with 3 Pu and 1 S (S–O–S 122°). Through its 4 O, S2 shares corners with 2 Pu and 1 S (S–O–S 122°).", "The magnetic order is undecided, since the lowest states are too close to rank with confidence.", "Occupations of the f shells' natural orbitals, out of 1 for each spin, with U = 1 eV on Pu: Pu, majority 0.99 × 2, 0.71, 0.39 × 2, 0.06, 0.04 and minority 0.66, 0.28 × 2, 0.06, 0.04, 0.02, 0.01. These 5f orbitals are found without spin–orbit coupling, which would mix them, so the real states are combinations of them.", "The electrons with a U may settle in several states, and this is the lowest that a search found in this cell.", "The band gap is direct, at Γ. The conduction bands are as low at the zone-boundary point k = (0, 0, 0.5), to within 0.01 eV. Here k is in the reciprocal axes of the conventional cell."]}, "run_times": {"relaxation_and_ground_state": ["The learned potential PET-OMat, first guess at the structure, which DFT may not use (24 atoms): 13 s on 4 vCPUs (Intel Xeon).", "r²SCAN+U single point, 28 runs (spin-polarised): from 10 s (24 atoms, 36 k-points, light settings) to 7.0 min (24 atoms, 120 k-points) on 16 vCPUs, summing to 26 min.", "r²SCAN+U single point (24 atoms, 36 k-points, light settings): 48 s on 4 vCPUs (Intel Xeon).", "r²SCAN+U search for the lowest filling of the orbitals, 2 runs (24 atoms, spin-polarised, light settings): 4.8 min (12 k-points) and 5.6 min (8 k-points) on 4 vCPUs (Intel Xeon).", "r²SCAN+U relaxation (24 atoms, 36 k-points, spin-polarised, 13 steps): 3.6 min on 16 vCPUs (AMD EPYC).", "r²SCAN+U single point with band energies, 3 runs (24 atoms, spin-polarised): from 39 s (18 k-points, bands at 12 k-points) to 3.8 min (120 k-points, bands at 112 k-points) on 16 vCPUs, summing to 5.7 min.", "r²SCAN+U+SOC single point with band energies (24 atoms, 18 k-points, bands at 12 k-points): 91 s on 16 vCPUs (AMD EPYC).", "Together these used 11 vCPU-hours."]}}